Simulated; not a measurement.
{"formula": "MgFeCrO4", "space_group": "Imma", "property": "surface energy and band edges", "of": {"face": "(1 1 0)", "termination": "half a plane of Mg, with 2 O at 0.96 Å beneath it as cut"}, "method": {"name": "r²SCAN+U (U = 2.5 eV on Fe and 1 eV on Cr) on a slab, with HSE06 for the band edges that are marked so", "program": "dft", "known_error": "Magnets with a gap are untested, and on ten faces of other crystals ionisation energies were on average 0.8 eV too low in r²SCAN and 0.4 eV off in HSE06, and up to 1.7 and 1.1 too low. No slab in those tests had a U."}, "notes": ["The slab was started in the crystal's magnetic order, and no other was tried at the face.", "The band edges are the crystal's own, and leave out the face's states in the gap.", "The moments are sizes, for each element's outermost atoms, however deep those lie. Each is within a sphere whose radius is about 0.4 of its atom's shortest bond, so a change in that bond at the face changes the value by that alone.", "The cut leaves half of one plane on each side, and a face that ends in a whole plane can have very different values.", "With a U, the d or f electrons at a face may have several states, and no other was sought.", "The slab is bare and stoichiometric. A learned potential (PET-OMat) chose its cut and starting positions, from which r²SCAN+U relaxed it, with its middle held. A reconstruction may have been missed.", "The remaining notes are on the crystal's structure and ground state.", "In our tests on oxides, the gap in r²SCAN with a U missed measured ones by 0.5 eV on average, and was about as often too wide as too narrow.", "r²SCAN+U can choose the wrong magnetic order, or give one to a crystal that really has none."], "caution": "Some of these results are doubtful; see the notes after them.", "values": {"surface_energy_J_per_m2": 1.48, "ionisation_energy_eV": 5.1, "electron_affinity_eV": 3.47, "ionisation_energy_hse06_eV": 5.95, "electron_affinity_hse06_eV": 3.22, "gap_at_face_eV": 1.46, "filled_surface_states_above_valence_top_eV": 0.17, "tensile_surface_stress_averaged_over_directions_N_per_m": 1.0, "outer_atoms_move_out_from_slab_middle_A": {"Mg": -0.85}, "moment_within_spheres_of_topmost_atoms_μB": {"Fe": 3.83, "Cr": 2.35}, "their_moment_within_spheres_in_the_crystal_μB": {"Fe": 4.01, "Cr": 2.45}}, "structure": {"cell": {"a": 5.944, "b": 5.956, "c": 8.386}, "sites": [["Mg", "4e", 0, 0.25, 0.6267], ["Fe", "4c", 0.25, 0.25, 0.25], ["Cr", "4a", 0, 0, 0], ["O", "8h", 0, 0.0192, 0.2378], ["O", "8i", 0.2257, 0.25, 0.0076]], "relaxed_in": "r²SCAN+U (U = 2.5 eV on Fe and 1 eV on Cr)", "starting_structure": "a calculated one from the Materials Project", "slab": {"atoms": 140, "thickness_A": 21.0, "surface_cell": {"a": 8.39, "b": 8.41, "gamma": 90.0}}}, "ground_state": {"method": "r²SCAN+U", "program": "dft", "energy_above_hull_meV_per_atom": 21, "magnetic_order": "ferrimagnetic"}, "notes_on_the_results": {"notes": ["Relaxing moves Mg atoms by up to 1.3 Å, so the values are of a face that has rearranged, and may no longer end as it was cut.", "The cut breaks 5.7 Cr–O (2.01 Å), 5.7 Fe–O (2.03 Å) and 5.7 Mg–O (1.96 to 1.98 Å) bonds per nm², for the two new faces together.", "Another cut of this face gives 1.39 J/m², as the mean of its two sides."]}, "run_times": {"this_property": ["The learned potential PET-OMat, first guess at the structure, which DFT may not use (14 atoms): 8 s on 4 vCPUs (AMD EPYC).", "The learned potential PET-OMat, screening and relaxations of candidate slabs, 3 runs (at most 96 atoms): from 3.1 min (1 face) to 9.8 min (12 faces) on 16 vCPUs (AMD EPYC), summing to 16 min.", "r²SCAN+U single point, 17 runs (spin-polarised): from 88 s (84 atoms, 4 k-points, cell with vacuum) to 38 min (140 atoms, 50 k-points, cell with vacuum) on 16 vCPUs (Intel Xeon), summing to 2.2 h.", "r²SCAN+U single point, 3 runs (14 atoms, spin-polarised): from 20 s (80 k-points) to 12 min (1,600 k-points) on 4 vCPUs (Intel Xeon), summing to 13 min.", "r²SCAN+U single point (140 atoms, 50 k-points, spin-polarised, cell with vacuum): 80 min on 32 vCPUs (Intel Xeon).", "r²SCAN+U single point, 3 runs (28 atoms, spin-polarised): from 16 s (54 k-points) to 95 s (105 k-points) on 4 vCPUs, summing to 2.5 min.", "r²SCAN+U single point, 5 runs (spin-polarised): from 17 s (28 atoms, 48 k-points) to 2.3 min (84 atoms, 8 k-points, cell with vacuum) on 16 vCPUs (AMD EPYC), summing to 7.2 min.", "r²SCAN+U single point (14 atoms, 1,400 k-points, spin-polarised): 5 s on one H100 GPU.", "r²SCAN+U relaxation in a fixed cell, 3 runs (84 atoms, spin-polarised, cell with vacuum): from 75 s (4 k-points, 5 steps) to 1.9 min (6 k-points, 5 steps) on 16 vCPUs (AMD EPYC), summing to 4.5 min.", "r²SCAN+U relaxation in a fixed cell (84 atoms, 6 k-points, spin-polarised, cell with vacuum, 5 steps): 7 s on one H100 GPU.", "r²SCAN+U relaxation in a fixed cell, 4 runs (140 atoms, spin-polarised, cell with vacuum): from 3.3 min (4 k-points, 4 steps) to 12 min (12 k-points, 6 steps) on 16 vCPUs (Intel Xeon), summing to 26 min.", "r²SCAN+U single point with band energies, 4 runs (140 atoms, spin-polarised, cell with vacuum): from 8.8 min (9 k-points, bands at 16 k-points) to 18 min (8 k-points, bands at 22 k-points) on 16 vCPUs (Intel Xeon), summing to 52 min.", "r²SCAN+U single point with band energies (14 atoms, 48 k-points, bands at 1 k-point, spin-polarised): 13 s on 4 vCPUs (Intel Xeon).", "HSE06 single point with band energies (14 atoms, 48 k-points, bands at 1 k-point, spin-polarised): 46 s on 16 vCPUs (Intel Xeon).", "HSE06 single point, 4 runs (84 atoms, spin-polarised, cell with vacuum): from 6.7 min (4 k-points) to 18 min (6 k-points) on 16 vCPUs (Intel Xeon), summing to 54 min.", "Together these used 122 vCPU-hours and 12 s of an H100.", "These runs were for 6 cuts of its faces together."]}}